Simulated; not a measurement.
{"formula": "Y4C7", "space_group": "P2_1/c", "property": "point defect", "of": {"defect": "C vacancy", "site": ["C", "2a", 0, 0, 0]}, "method": {"name": "r²SCAN supercell at one k-point, searched from several starting structures in PBEsol, corrected for its size, and set against HSE06's band edges, with the energies of the states that are stable or nearly so from a larger supercell of 220 atoms", "program": "VASP 6.6.1, with our DFT code for the band edges and the permittivity, and pydefect 0.10.1 for the correction", "known_error": "This sort of defect wasn't checked systematically, but donors' levels deeper than 0.1 eV were 0.4 eV from measured ones on average, and anion vacancies' 0.6 eV; formation energies were 0.5 eV off for Schottky and Frenkel pairs, nearly all in halides, and a like calculation of neutral oxygen vacancies was 0.8 eV off; those tests had no larger supercell and no host whose gap r²SCAN closes."}, "caution": "Some of these results are doubtful; see the notes after them.", "values": {"host_band_gap_eV": 0.3, "stable_charges": [3, 2, 1, 0], "transition_levels": [{"charges": "+3/+2", "above_valence_band_eV": 0.03, "below_conduction_band_eV": 0.27}, {"charges": "+2/+1", "above_valence_band_eV": 0.29, "below_conduction_band_eV": 0.01, "kind": "shallow donor"}, {"charges": "+1/0", "above_valence_band_eV": 0.3, "below_conduction_band_eV": 0.0, "kind": "shallow donor"}], "formation_energy_with_fermi_level_at_valence_band_top_eV": {"+3": -0.64, "+2": -0.61, "+1": -0.32, "0": -0.01}, "formation_energy_with_fermi_level_in_mid_gap_eV": -0.31, "growth_for_these_energies": {"favours_the_defect": "most", "chemical_potentials_from_elements_at_0_K_eV": {"C": -0.29}, "in_equilibrium_with": ["solid Y₃C₄ from the Materials Project"]}, "opposite_growth": {"chemical_potentials_from_elements_at_0_K_eV": {"C": 0.0}, "in_equilibrium_with": ["elemental C"], "adds_to_formation_energy_eV": 0.29}, "unpaired_electrons": {"+3": 1, "+2": 0}}, "structure": {"cell": {"a": 3.712, "b": 13.71, "c": 6.471, "beta": 104.61}, "sites": [["Y", "4e", 0.0542, 0.1632, 0.1605], ["Y", "4e", 0.3675, 0.0553, 0.7397], ["C", "2a", 0, 0, 0], ["C", "4e", 0.2667, 0.6049, 0.0495], ["C", "4e", 0.3805, 0.6964, 0.0472], ["C", "4e", 0.4674, 0.2162, 0.9237]], "relaxed_in": "r²SCAN", "starting_structure": "a calculated one from the Materials Project"}, "ground_state": {"method": "r²SCAN", "program": "our DFT code", "energy_above_hull_meV_per_atom": 0, "magnetic_order": "none"}, "notes_on_the_results": {"notes": ["Charges from +4 to −2 were calculated, in a supercell of 110 atoms whose images lie 11.0 Å apart. There, at one mean-value k-point, away from Γ, VASP relaxed 34 defect structures with PBEsol, and then, with r²SCAN, the best at each charge that the defect held. A relaxation stops, often at its first step in the second functional, once it is predicted to gain under 4 meV more in the first or 8 meV in the second, and that gain is counted. One that runs out of steps may have up to 50 meV left. The size correction (after Kumagai and Oba) uses a static permittivity of 25 to 53 by axis, from our DFT code's perturbation theory with r²SCAN. That functional gives this crystal next to no gap, so the permittivity is a rough one, from a coarse k-mesh that avoids the points of high symmetry. Each of three sites of C had its own search through the charges. The numbers here are for the site C1, on which the defect costs least in r²SCAN, to within 0.1 eV, in mid-gap. Of the four sites that C has, only three were calculated.", "Aligned by the mean electrostatic potential, HSE06's valence-band top lies 0.24 eV below r²SCAN's, and its conduction-band bottom 0.01 eV above r²SCAN's, whose gap is 0.05 eV with the supercell's settings. Unless it is said below, a deep level stays put while those edges move, so its depth changes by that edge's shift.", "With r²SCAN, VASP also relaxed the states that are stable or nearly so in a larger supercell, of 220 atoms whose images lie 14.8 Å apart, and corrected them likewise. That changed their energies by −0.09 eV at +3 and −0.04 eV at +2. The results include those changes, while the structures and any other state's energy are the first cell's. Counting from the valence-band top, the first cell alone gave (+2/+1) shallow, under 0.01 eV from the conduction-band bottom by a hydrogen-like model; (+1/0) shallow, under 0.01 eV from the conduction-band bottom by a hydrogen-like model.", "The level (+2/+1) is shallow: no deeper state of its electron was found by a search that began in PBEsol, and a hydrogen-like model with a calculated band mass of 0.24 free-electron masses binds it by under 0.01 eV. The level (+1/0) is shallow: no deeper state of its electron was found by a search that began in PBEsol, and a hydrogen-like model with a calculated band mass of 0.24 free-electron masses binds it by under 0.01 eV.", "At a charge of +2, its 6 nearest Y (at first 2.45 to 2.63 Å away) move about 0.15 Å outwards. At a charge of +3, with one unpaired electron and 66% of the atoms' spin on six Y, its 6 nearest Y (at first 2.45 to 2.63 Å away) move about 0.25 Å outwards.", "That near the valence-band top, and at so high a charge, (+3/+2) may not lie in the gap at all, given the error of the correction for the cell's size. No search was made for a distortion that traps its electron on the host's atoms, and one so light is taken to stay free.", "The levels on the other sites are only for information, and are from r²SCAN's energies in the first supercell, counted from HSE06's valence-band top. On C4 it costs 0.40 eV more in mid-gap, and has (+2/+1) shallow, under 0.01 eV from the conduction-band bottom by a hydrogen-like model; (+1/0) shallow, under 0.01 eV from the conduction-band bottom by a hydrogen-like model. On C3 it costs 0.41 eV more in mid-gap, and has (+2/+1) shallow, under 0.01 eV from the conduction-band bottom by a hydrogen-like model; (+1/0) shallow, under 0.01 eV from the conduction-band bottom by a hydrogen-like model.", "With the Fermi level at the valence-band top, the formation energy is 0.44 eV at a charge of +4. By these runs that charge is never stable, and in a larger cell the defect may not keep it.", "When neutral it costs about nothing, so it mixes freely with the host.", "The level (+3/+2) lies inside r²SCAN's own valence band, and would leave the gap if it moved with that edge to HSE06's. With so narrow a gap in r²SCAN the bands are far from parabolic, so the band mass is rough, and so is a shallow level's depth. An element's sites are numbered in the order in which the structure lists them.", "Another form of this crystal is 4 meV per atom lower, so this one may be unstable to a distortion that this supercell can't hold.", "The remaining notes are on the crystal's structure and ground state.", "The ground state's bands, in r²SCAN, touch or overlap only slightly, and that functional can close a real gap."]}, "run_times": {"this_property": ["Our DFT code, r²SCAN single point (22 atoms, 30 k-points): 10 s on 4 vCPUs (AMD EPYC).", "Our DFT code, r²SCAN single point (22 atoms, 120 k-points): 8 s on 16 vCPUs (AMD EPYC).", "Our DFT code, r²SCAN single point with band energies, 3 runs (22 atoms): from 8 s (72 k-points, bands at 4 k-points) to 21 s (80 k-points, bands at 149 k-points) on 16 vCPUs (AMD EPYC), summing to 39 s.", "Our DFT code, HSE06 single point with band energies, 2 runs (22 atoms, 56 k-points): 4.2 min (bands at 5 k-points) and 4.7 min (bands at 3 k-points) on 16 vCPUs (AMD EPYC).", "Our DFT code, r²SCAN DFPT permittivity and Born charges with their ground state (22 atoms, 24 k-points): 1.9 min on 16 vCPUs (AMD EPYC).", "Our DFT code, r²SCAN DFPT Γ-point phonons with their ground state (22 atoms, 24 k-points): 13 min on 16 vCPUs (AMD EPYC).", "pydefect, finite-size charge corrections, 37 runs: 2 to 4 s each on 4 vCPUs, summing to 89 s.", "Its runs, timed or not, include those on the perfect crystal, and any on an element, but not those behind its hull of competing phases."]}}